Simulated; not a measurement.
{"material": "AlN with Ge on 12.5% of the cation sites and compensating vacancies on 4.17% of the cation sites, stress-free", "series": ["AlN with 6 X on cation sites and 2 cation vacancies, in a cell of 48 formula units, stress-free: the element X changes", "AlN with 3n Ge on cation sites and n cation vacancies, in a cell of 48 formula units, stress-free: the number n changes", "Wurtzites with 6 Ge on cation sites and 2 cation vacancies, in a cell of 48 formula units, stress-free: the host changes"], "method": "Plane-wave PAW DFT in our DFT code, with static nuclei, in a neutral periodic cell of 48 formula units, Al40Ge6N48. Structures were searched with the learned potential PET-MAD, which also proposed the steps, and relaxed on r²SCAN+rVV10's forces at the k-point (¼, ¼, ¼). Values in r²SCAN, PBEsol and LDA are each relaxed again in that functional, on its own lattice, and HSE06's are single points on the r²SCAN+rVV10 structures. Energies, gaps and charges are taken on four k-points that include Γ, after a search for lower electronic states, which also tries spin in the main method, and in the others if the gap is narrow. A gap is between the last filled and the first empty level there, a defect's included. The smooth cutoff is centred at 570 eV, or 510 eV in HSE06. The cell's size and c/a are free, and it keeps its hexagonal shape. The cations are in one fixed quasi-random arrangement. Coordinations are Hoppe's effective ones, with their weighted bond lengths. The dopants' and vacancies' sites aren't searched again in the reversed state, so it can differ in energy. Uniform reversal is a climbing elastic band on which the columns of atoms along c are held in step. The atoms are otherwise free. A barrier is its top over the starting state. That top wasn't tested for a second unstable direction, so a lower way may lie beside it. The polarisation is half the charge that a reversal moves along c, by Berry phases. Those phases, and the images' and the reversed state's energies, are at (¼, ¼, ¼). The steepest slope is the field along c at which the band's own path would run downhill throughout. Nothing is relaxed in a field, so it only estimates the intrinsic coercive field. Real films switch by nuclei and moving walls, at lower fields. The free path holds no atoms, and its barrier depends on the cell's size. It was searched with PET-MAD, on which its way between the saddles rests. The other methods have only the saddle that is highest in the main one.", "known_errors": ["The checks against measurements give mean differences, for r²SCAN+rVV10 unless another method is named. Our marks were set beforehand. A value's is in brackets, and changes between compositions or stresses have to be within 50% of their size, with 80% going the right way.", "The polarisation, against the remanent one of AlScN, AlBN, AlYN, AlGdN, GaScN and ZnMgO films: 7% off on 15 values (mark 10%); the changes are 37% off; 6 of 6 go the right way. This met our marks.", "The steepest slope of a uniform reversal's energy against its polarisation, in stress-free cells, against alloy films' coercive fields: 4.0 times as large on 9 values (mark 50%). This missed our marks. In clamped AlScN it's 6 times. Films switch by nuclei and moving walls.", "That slope's relative changes, against those of coercive fields: the changes are 39% off; 12 of 14 go the right way. This met our marks.", "Barriers have no measured values. Other dopants weren't checked, nor the effects of vacancies.", "VASP's r²SCAN+rVV10 differs by 1% on 6 barriers (of 228 meV per formula unit on average).", "In undoped crystals, on 24 barriers (of 409 meV per formula unit on average), the differences from the RPA are 3% for r²SCAN+rVV10, 4% for r²SCAN, 8% for PBEsol, 4% for LDA and 2% for HSE06.", "The free path is searched twice, the second time harder, and the lower sound one is kept. ", "Our DFT code warns that the Berry phases' mesh is coarse, but 2×2×4 k-points changed 7 polarisations by 0.2% at most.", "Another quasi-random arrangement of the dopants changed 12 uniform barriers by 4% on average, and 19 meV per formula unit at most."], "starting_state": {"r²SCAN+rVV10": {"a_A": 3.112, "c_A": 4.988, "c_over_a": 1.603, "mean_u": 0.382, "least_and_most_buckling_of_a_column_A": [0.4, 0.65], "volume_per_cation_site_A3": 20.91, "by_element": {"Al": {"coordination": 4.0, "bond_A": 1.886, "bader_charge_e": 2.5}, "Ge": {"coordination": 3.8, "bond_A": 1.858, "bader_charge_e": 2.08}, "N": {"coordination": 3.8, "bond_A": 1.883, "bader_charge_e": -2.35}}}, "gap_eV": {"r²SCAN+rVV10": 2.79, "HSE06": 3.64}}, "uniform_reversal": {"by the layered hexagonal structure": {"motion": "Each buckled layer flattens, and buckles the other way.", "barrier_meV_per_formula_unit": {"r²SCAN+rVV10": 226.5, "r²SCAN": 236.9, "PBEsol": 193.1, "LDA": 191.6, "HSE06": 225.2}, "polarisation_uC_per_cm2": {"r²SCAN+rVV10": 135.0, "r²SCAN": 134.7, "PBEsol": 133.8, "LDA": 135.9}, "steepest_slope_as_a_field_there_and_back_MV_per_cm": {"r²SCAN+rVV10": [30.6, 29.0], "r²SCAN": [31.7, 30.0], "PBEsol": [26.6, 25.0], "LDA": [27.0, 25.4]}, "reversed_state's_energy_meV_per_formula_unit": {"r²SCAN+rVV10": 9.8, "r²SCAN": 9.8, "PBEsol": 9.0, "LDA": 9.0}, "r²SCAN+rVV10": {"anions'_mean_travel_against_the_cations_A": 1.181, "effective_charge_of_an_anion_over_that_travel_e": -2.99, "images": {"charge_switched_uC_per_cm2": [0.0, 7.7, 18.7, 35.5, 60.1, 93.8, 137.2, 178.6, 210.7, 234.5, 251.2, 262.1, 270.0], "energy_meV_per_formula_unit": [0.0, 17.1, 60.1, 122.5, 184.5, 221.8, 226.8, 220.4, 183.9, 125.6, 67.1, 26.5, 9.8], "largest_force_left_eV_per_A": 0.04}}, "top": {"r²SCAN+rVV10": {"a_A": 3.286, "c_A": 4.187, "c_over_a": 1.274, "mean_u": 0.5014, "least_and_most_buckling_of_a_column_A": [-0.03, 0.06], "volume_per_cation_site_A3": 19.58, "by_element": {"Al": {"coordination": 4.5, "bond_A": 1.938, "bader_charge_e": 2.53}, "Ge": {"coordination": 4.3, "bond_A": 1.907, "bader_charge_e": 2.16}, "N": {"coordination": 4.4, "bond_A": 1.934, "bader_charge_e": -2.38}}}, "gap_eV": {"r²SCAN+rVV10": 3.0, "HSE06": 3.82}}}}, "lowest_free_path_found": {"search": "PET-MAD relaxed 10 paths, towards 1 reversed state. The one that was kept, by its r²SCAN+rVV10 top, began as the route by the layered hexagonal structure, taken by single columns. It has 24 high summits in PET-MAD, of which r²SCAN+rVV10 refined 1.", "barrier_meV_per_formula_unit": {"r²SCAN+rVV10": 83.9, "r²SCAN": 80.5, "PBEsol": 81.6, "LDA": 84.0, "HSE06": 80.1}, "r²SCAN+rVV10": {"barrier_eV_per_cell": 4.03, "barrier_over_the_lowest_uniform_one": 0.37, "columns_at_the_top": {"under a fifth of the way": 10, "on their way": 2, "over four fifths of the way": 12}}, "top": {"r²SCAN+rVV10": {"a_A": 3.12, "c_A": 5.051, "c_over_a": 1.619, "mean_u": 0.5134, "least_and_most_buckling_of_a_column_A": [-0.69, 0.66], "volume_per_cation_site_A3": 21.29, "by_element": {"Al": {"coordination": 3.9, "bond_A": 1.883, "bader_charge_e": 2.5}, "Ge": {"coordination": 3.8, "bond_A": 1.856, "bader_charge_e": 2.1}, "N": {"coordination": 3.8, "bond_A": 1.879, "bader_charge_e": -2.35}}}, "gap_eV": {"r²SCAN+rVV10": 2.77, "HSE06": 3.61}}}, "changes": {"from": "AlN, stress-free", "the barrier to uniform reversal by the layered hexagonal structure, in meV per formula unit": {"r²SCAN+rVV10": 0.3, "r²SCAN": 2.1, "PBEsol": -1.4, "LDA": -2.5, "HSE06": 1.6, "methods_agree_on_the_sign": "no"}, "the barrier on the lowest free path found, in meV per formula unit": {"r²SCAN+rVV10": -11.1, "r²SCAN": -10.9, "PBEsol": -10.9, "LDA": -12.0, "HSE06": -11.9, "methods_agree_on_the_sign": "yes"}, "the polarisation that reverses by the layered hexagonal structure, in μC/cm²": {"r²SCAN+rVV10": 0.0, "r²SCAN": 0.0, "PBEsol": 0.0, "LDA": -0.1, "methods_agree_on_the_sign": "too close to tell"}}, "r²SCAN+rVV10_structure_at_the_top_by_the_layered_hexagonal_structure": {"cell_A": [[9.858, 0.0, 0.0], [0.0, 11.383, 0.0], [0.0, 0.0, 8.373]], "fractional_positions": {"Al": "0.0022 0.9983 0.9693; 0.1655 0.2500 0.9691; 0.0004 0.1654 0.2179; 0.1631 0.4153 0.2116; 0.0011 0.0014 0.4693; 0.1656 0.2491 0.4693; 0.0002 0.1650 0.7204; 0.1638 0.4160 0.7267; 0.9950 0.5037 0.9646; 0.1634 0.7488 0.9760; 0.0043 0.6697 0.2386; 0.1650 0.9105 0.2301; 0.0007 0.5018 0.4742; 0.0035 0.6689 0.7007; 0.1659 0.9123 0.7089; 0.3294 0.9983 0.9696; 0.5018 0.2527 0.9736; 0.3337 0.1673 0.2123; 0.5060 0.4181 0.2316; 0.5007 0.2457 0.4645; 0.3334 0.1683 0.7261; 0.3363 0.5007 0.9771; 0.5006 0.7459 0.9697; 0.3251 0.6706 0.2307; 0.5006 0.9170 0.2122; 0.4978 0.7524 0.4685; 0.4992 0.9173 0.7262; 0.6677 0.9992 0.9688; 0.8340 0.2531 0.9649; 0.6672 0.1658 0.2170; 0.6674 0.9995 0.4696; 0.8354 0.2457 0.4736; 0.6680 0.1661 0.7211; 0.8300 0.4183 0.6989; 0.6690 0.5022 0.9667; 0.8334 0.7474 0.9644; 0.8332 0.9168 0.2177; 0.8362 0.7540 0.4743; 0.6674 0.6632 0.6978; 0.8337 0.9167 0.7207", "Ge": "0.3311 0.0021 0.4686; 0.5080 0.4201 0.7049; 0.3313 0.4965 0.4603; 0.3266 0.6706 0.7075; 0.8313 0.4189 0.2405; 0.6689 0.6648 0.2413", "N": "0.9993 0.9996 0.2201; 0.1673 0.2497 0.2202; 0.0015 0.1662 0.4699; 0.1684 0.4166 0.4705; 0.9998 0.9994 0.7204; 0.1674 0.2502 0.7200; 0.9999 0.1670 0.9704; 0.1671 0.4174 0.9699; 0.9987 0.4986 0.2204; 0.1660 0.7497 0.2022; 0.9877 0.6612 0.4703; 0.1700 0.9285 0.4710; 0.0003 0.4991 0.7197; 0.1680 0.7489 0.7364; 0.9961 0.6657 0.9705; 0.1667 0.9187 0.9695; 0.3344 0.0008 0.2188; 0.5014 0.2501 0.2200; 0.3343 0.1659 0.4704; 0.4856 0.4080 0.4693; 0.3348 0.0020 0.7213; 0.5013 0.2534 0.7198; 0.3345 0.1676 0.9697; 0.4992 0.4164 0.9701; 0.3325 0.4994 0.2203; 0.4989 0.7493 0.2223; 0.3442 0.6555 0.4719; 0.4951 0.9204 0.4700; 0.3353 0.4998 0.7201; 0.4957 0.7500 0.7175; 0.3364 0.6638 0.9685; 0.4991 0.9154 0.9702; 0.6659 0.9998 0.2199; 0.8324 0.2509 0.2196; 0.6665 0.1653 0.4705; 0.8484 0.4062 0.4685; 0.6649 0.9996 0.7203; 0.8331 0.2492 0.7201; 0.6667 0.1665 0.9695; 0.8342 0.4160 0.9728; 0.6691 0.5018 0.2062; 0.8313 0.7505 0.2201; 0.6657 0.6860 0.4688; 0.8345 0.9206 0.4702; 0.6663 0.5001 0.7340; 0.8321 0.7509 0.7197; 0.6658 0.6690 0.9720; 0.8333 0.9169 0.9702"}}, "run_times": ["one route's r²SCAN+rVV10 relaxations and elastic bands in our DFT code, with starts and steps from PET-MAD (94 atoms): 678 s on 8 vCPUs (AMD EPYC).", "a search for paths with PET-MAD, and its r²SCAN+rVV10 saddles in our DFT code, 2 runs (94 atoms): 1,467 to 3,529 s each on 16 vCPUs (AMD EPYC).", "r²SCAN+rVV10 single points in our DFT code, with a search for lower electronic states and Bader charges (94 atoms): 190 s on 16 vCPUs (AMD EPYC).", "the phases, bands and saddle relaxed again in r²SCAN, in our DFT code, with steps from PET-MAD (94 atoms): 456 s on 8 vCPUs (Intel Xeon).", "r²SCAN single points in our DFT code, with a search for lower electronic states (94 atoms): 106 s on 16 vCPUs (Intel Xeon).", "the phases, bands and saddle relaxed again in PBEsol, in our DFT code, with steps from PET-MAD (94 atoms): 399 s on 8 vCPUs (Intel Xeon).", "PBEsol single points in our DFT code, with a search for lower electronic states (94 atoms): 42 s on 16 vCPUs (Intel Xeon).", "the phases, bands and saddle relaxed again in LDA, in our DFT code, with steps from PET-MAD (94 atoms): 383 s on 8 vCPUs (Intel Xeon).", "LDA single points in our DFT code, with a search for lower electronic states (94 atoms): 75 s on 16 vCPUs (AMD EPYC).", "HSE06 single points in our DFT code, with a search for lower electronic states (94 atoms): 1,877 s on 16 vCPUs (Intel Xeon).", "r²SCAN+rVV10 single points in our DFT code, with a search for lower electronic states and Berry phases (94 atoms): 70 s on 16 vCPUs (AMD EPYC).", "r²SCAN single points in our DFT code, with a search for lower electronic states and Berry phases (94 atoms): 102 s on 16 vCPUs (Intel Xeon).", "PBEsol single points in our DFT code, with a search for lower electronic states and Berry phases (94 atoms): 51 s on 16 vCPUs (AMD EPYC).", "LDA single points in our DFT code, with a search for lower electronic states and Berry phases (94 atoms): 65 s on 16 vCPUs (AMD EPYC)."]}